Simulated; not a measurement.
{"formula": "ErSb", "space_group": "Pm-3m", "property": "Mössbauer parameters", "of": {"nucleus": "121Sb"}, "method": {"name": "r²SCAN+rVV10", "program": "our DFT code", "known_error": "In our tests its isomer shifts missed 16 measured ones by 0.5 mm/s on average, and its quadrupole couplings missed 83 measured ones of various elements, three of them Sb's, by 10% in the median."}, "notes": ["The parameters are for atoms at rest. Velocities are for the γ ray of 37.13 keV.", "The isomer shift is against InSb, from the density at the nucleus by a straight line that is fitted to the measured shifts of 16 sites. In our tests that line put InSb itself at +0.47 mm/s, and not at zero. How well it ranks similar crystals hasn't been tested. Any hyperfine field from the 4f moments of Er is left out.", "The values leave out spin–orbit coupling.", "The remaining notes are on the crystal's structure and ground state.", "Er is calculated as trivalent, with its 4f electrons held in the core, so their moment and levels are left out. Its PAW file is pslibrary's, regenerated with an added f projector that was set by agreement with VASP.", "The ground state's values with spin–orbit coupling are our DFT code's without it, plus the changes that VASP finds in r²SCAN, since our DFT code can't add it with our PAW files that hold 4f electrons in the core."], "structure": {"cell": {"a": 3.739}, "sites": [["Er", "1a", 0, 0, 0], ["Sb", "1b", 0.5, 0.5, 0.5]], "relaxed_in": "r²SCAN+rVV10", "starting_structure": "a calculated one from the Open Quantum Materials Database"}, "values": {"sites": {"Sb": {"isomer_shift_mm_per_s": 0.41, "quadrupole_coupling_mm_per_s": 0}}}, "ground_state": {"method": "r²SCAN+rVV10", "program": "our DFT code", "energy_above_hull_meV_per_atom": 439, "magnetic_order_without_4f_moments": "none"}, "notes_on_the_results": {"notes": ["By Löwdin's projections, Sb's valence shell holds 1.57 s and 3.78 p electrons. These counts move charge from anions to cations, so they compare only between sites with like neighbours, and to about 0.03 electron. In a few test crystals an s electron was worth about −19 mm/s of shift, and a p electron +1.", "The remaining notes are on the crystal's structure and ground state.", "The crystal lies 439 meV per atom above another structure of this formula, a measured one (COD 9008629) in space group Fm-3m."]}, "run_times": {"this_property": ["Our DFT code, r²SCAN+rVV10 single point with electric field gradients, 2 runs (2 atoms): 12 s (8,788 k-points) and 21 s (19,652 k-points) on 4 vCPUs (Intel Xeon).", "Our DFT code, r²SCAN+rVV10 single point (2 atoms, 4,394 k-points): 4 s on 4 vCPUs (Intel Xeon).", "Together these used 2.5 vCPU-minutes."]}}